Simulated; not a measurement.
{"formula": "Rb5InBr6", "space_group": "C2/m", "property": "orbital make-up of the electronic states", "method": {"name": "r²SCAN+rVV10, with Löwdin's projections of the states", "program": "our DFT code", "known_error": "In our tests on 61 crystals, our DFT code and VASP agreed within 0.05 eV on a centre and 1 point on a share nine times in ten, but another choice of orbitals often changes a share by 10 to 60% of itself, and typically moves a centre by 0.1 eV, or by 0.3 for an early metal's d and 0.7 for a metal's p."}, "notes": ["Our DFT code projects the states on free atoms' orbitals, made orthogonal by Löwdin's method, and our own script averages over energy, so counts and shares are approximate.", "A shell's centre is the mean energy of the middle 80% of its filled states, over all its element's atoms, and its marks are the means around their 10% and 90% points. Its count includes its share of the bonds, so a formally empty shell has one too.", "Energies are from the valence-band top, and states are counted down to −17 eV. A shell may have gaps between its marks, so its centre is a mean and needn't be a level. Weight in a distant band can pull a mark far out, and the centre too.", "The shares of the highest filled and the lowest empty state are means over any states that are degenerate with them. Those within 0.3 eV can differ, since a flatter band nearby can outweigh that state.", "These states are calculated without spin–orbit coupling, which would split Br 4p, In 5p and Rb 4p.", "The remaining notes are on the crystal's structure and ground state.", "The gap of a halide in r²SCAN+rVV10 is typically 25 to 35% too narrow, by our tests."], "caution": "Some of these results are doubtful; see the notes after them.", "values": {"filled_shells": {"Rb 4p": {"electrons_per_atom": 6.0, "centre_eV": -9.96, "lower_mark_eV": -10.0, "upper_mark_eV": -9.9}, "In 5s": {"electrons_per_atom": 1.9, "centre_eV": -2.16, "lower_mark_eV": -3.7, "upper_mark_eV": 0.0}, "In 5p": {"electrons_per_atom": 0.8, "centre_eV": null, "lower_mark_eV": null, "upper_mark_eV": -1.8}, "Br 4p": {"electrons_per_atom": 5.7, "centre_eV": -1.71, "lower_mark_eV": -2.2, "upper_mark_eV": -1.4}}, "shares_within_0.3_eV_of_the_valence_band_top_percent": {"Br 4p": 54, "In 5s": 42, "the rest": 4}, "shares_within_0.3_eV_of_the_conduction_band_bottom_percent": {"In 5p": 51, "Br 4p": 8, "In 5s": 1, "the rest": 40}, "shares_of_the_highest_filled_state_percent": {"Br 4p": 56, "In 5s": 40, "the rest": 3}, "shares_of_the_lowest_empty_state_percent": {"In 5p": 48, "Br 4p": 7, "the rest": 45}}, "structure": {"cell": {"a": 8.326, "b": 14.422, "c": 8.326, "beta": 109.47}, "sites": [["Rb", "2a", 0, 0, 0], ["Rb", "4g", 0, 0.333, 0], ["Rb", "4h", 0, 0.1666, 0.5], ["In", "2d", 0, 0.5, 0.5], ["Br", "4i", 0.2546, 0, 0.7465], ["Br", "8j", 0.2462, 0.3361, 0.7469]], "relaxed_in": "r²SCAN+rVV10", "starting_structure": "a calculated one from the Alexandria database"}, "ground_state": {"method": "r²SCAN+rVV10", "program": "our DFT code", "energy_above_hull_meV_per_atom": 21, "magnetic_order": "none"}, "notes_on_the_results": {"notes": ["Part of In 5p lies far down, among the s bands, which pull its lower mark down to −13.9 eV, and can pull its centre too, which comes out at −3.51 eV, so neither is given as a value.", "The highest energy at which Rb 4p holds most of the states is −9.84 eV, and the next band begins 6.15 eV above that.", "The rest of the states lies in shells that aren't named, such as most elements' outer s, or in no orbital, as between the atoms. At the conduction-band bottom it is so large that the named shells are a poor description. Most metals' empty p shells aren't projected on, so their neighbours' counts and shares take in part of that weight."]}, "run_times": {"this_property": ["Our DFT code, r²SCAN+rVV10 single point with density of states (12 atoms, 4×4×4 k-mesh, 448-point k-mesh for the density of states): 45 s on 16 vCPUs (Intel Xeon)."]}}